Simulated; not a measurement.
{"formula": "SrCuInTe3", "space_group": "P2_1/m", "property": "orbital make-up of the electronic states", "method": {"name": "r²SCAN+rVV10, with Löwdin's projections of the states", "program": "our DFT code", "known_error": "In our tests on 61 crystals, our DFT code and VASP agreed within 0.05 eV on a centre and 1 point on a share nine times in ten, but another choice of orbitals often changes a share by 10 to 60% of itself, and typically moves a centre by 0.1 eV, or by 0.3 for an early metal's d and 0.7 for a metal's p."}, "notes": ["Our DFT code projects the states on free atoms' orbitals, made orthogonal by Löwdin's method, and our own script averages over energy, so counts and shares are approximate.", "A shell's centre is the mean energy of the middle 80% of its filled states, over all its element's atoms, and its marks are the means around their 10% and 90% points. Its count includes its share of the bonds, so a formally empty shell has one too.", "Energies are from the valence-band top, and states are counted down to −12 eV, or −17 for In 5s, In 5p, Te 5s and Te 5p. A shell may have gaps between its marks, so its centre is a mean and needn't be a level. Weight in a distant band can pull a mark far out, and the centre too.", "The shares of the highest filled and the lowest empty state are means over any states that are degenerate with them. Those within 0.3 eV can differ, since a flatter band nearby can outweigh that state.", "The rest of the states lies in shells that aren't named, such as most elements' outer s, or in no orbital, as between the atoms. Most metals' empty p shells aren't projected on, so their neighbours' counts and shares take in part of that weight.", "The empty d shell of Sr is projected on for the shares, and not for the counts.", "The d shell of Sr is wide enough to take in part of the neighbours' states, so its weight in the filled states can be too high.", "These states are calculated without spin–orbit coupling, which would split In 5p and Te 5p.", "The remaining notes are on the crystal's structure and ground state.", "r²SCAN+rVV10 puts Cu's and Ag's filled d levels too high, so such a compound's gap is typically 0.6 to 1.1 eV too narrow, and can close."], "values": {"filled_shells": {"Cu 3d": {"electrons_per_atom": 9.8, "centre_eV": -2.47, "lower_mark_eV": -3.6, "upper_mark_eV": -1.3}, "In 5s": {"electrons_per_atom": 1.1, "centre_eV": -6.33, "lower_mark_eV": -11.3, "upper_mark_eV": -3.3}, "In 5p": {"electrons_per_atom": 1.7, "centre_eV": null, "lower_mark_eV": null, "upper_mark_eV": -2.1}, "Te 5s": {"electrons_per_atom": 1.8, "centre_eV": -11.28, "lower_mark_eV": -12.1, "upper_mark_eV": -8.3}, "Te 5p": {"electrons_per_atom": 4.8, "centre_eV": -2.71, "lower_mark_eV": -5.1, "upper_mark_eV": -1.0}}, "shares_within_0.3_eV_of_the_valence_band_top_percent": {"Te 5p": 63, "Cu 3d": 29, "Sr 4d": 5, "In 5s": 1, "the rest": 2}, "shares_within_0.3_eV_of_the_conduction_band_bottom_percent": {"Te 5p": 39, "In 5s": 33, "Sr 4d": 13, "Cu 3d": 3, "Te 5s": 1, "In 5p": 1, "the rest": 10}, "shares_of_the_highest_filled_state_percent": {"Te 5p": 66, "Cu 3d": 28, "Sr 4d": 5, "the rest": 1}, "shares_of_the_lowest_empty_state_percent": {"Te 5p": 37, "In 5s": 29, "Sr 4d": 16, "Cu 3d": 4, "Te 5s": 2, "In 5p": 1, "the rest": 11}}, "structure": {"cell": {"a": 9.073, "b": 4.325, "c": 9.345, "beta": 103.49}, "sites": [["Sr", "2e", 0.1765, 0.25, 0.246], ["Cu", "2e", 0.061, 0.25, 0.5655], ["In", "2e", 0.6655, 0.25, 0.1501], ["Te", "2e", 0.1081, 0.25, 0.8617], ["Te", "2e", 0.566, 0.25, 0.8345], ["Te", "2e", 0.7698, 0.25, 0.4692]], "relaxed_in": "r²SCAN+rVV10", "starting_structure": "a calculated one from the Open Quantum Materials Database"}, "ground_state": {"method": "r²SCAN+rVV10", "program": "our DFT code", "energy_above_hull_meV_per_atom": 84, "magnetic_order": "none"}, "notes_on_the_results": {"notes": ["Part of In 5p lies far down, among the s bands, which pull its lower mark down to −11.6 eV, and can pull its centre too, which comes out at −5.62 eV, so neither is given as a value."]}, "run_times": {"this_property": ["Our DFT code, r²SCAN+rVV10 single point with density of states, 2 runs (12 atoms, 112 k-points, 546-point k-mesh for the density of states): 49 to 50 s each on 16 vCPUs (AMD EPYC).", "Of these, the runs added for the analysis of the shells (methods run: r²SCAN+rVV10) used 13 vCPU-minutes.", "Of these, the runs added for the analysis of the band edges (methods run: r²SCAN+rVV10) used 13 vCPU-minutes.", "A calculation may also rest on runs that weren't added for it."]}}